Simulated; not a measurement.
{"formula": "InGeAsS", "space_group": "P3m1", "property": "band gap", "method": {"name": "HSE06, without phonons or spin–orbit coupling, but for the values that name the coupling", "program": "dft", "known_error": "In our tests on 150 semiconductors to which it gave 1 to 4 eV, HSE06 missed the measured gap by 0.3 eV on average, and was up to about 1 eV too narrow in ionic ones."}, "notes": ["HSE06's band edges were sought on its k-mesh, at points where the ground state's bands lie at or near their edges, and where its own levels pointed to a narrower gap. So a place that symmetry doesn't fix is usually taken from those bands, and is only rough.", "Coordinates of k are in the reciprocal axes of the conventional cell."], "values": {"band_gap_eV": 1.14, "gap_type": "indirect", "valence_top_at": "near k = (0.04, 0.04, 0.5)", "conduction_bottom_at": "A", "least_direct_gap_eV": 1.2, "least_direct_gap_at": "A", "band_gap_with_spin_orbit_eV": 1.12}, "structure": {"cell": {"a": 3.823, "c": 7.975}, "sites": [["In", "1a", 0, 0, 0], ["Ge", "1a", 0, 0, 0.329], ["As", "1b", "1/3", "2/3", 0.468], ["S", "1c", "2/3", "1/3", 0.8502]], "relaxed_in": "r²SCAN+rVV10", "starting_structure": "a calculated one from the Alexandria database"}, "ground_state": {"method": "r²SCAN+rVV10", "program": "dft", "energy_above_hull_meV_per_atom": 56, "band_gap_eV": 0.83, "magnetic_order": "none"}, "notes_on_the_results": {"notes": ["At their nearest, the two edges' k-points lie 0.14 Å⁻¹ apart.", "The gap with spin–orbit coupling is HSE06's, less the 0.02 eV that the coupling takes from the gap in r²SCAN on this structure."]}, "run_times": {"this_property": ["HSE06 single point with band energies (4 atoms, 196 k-points, bands at 4 k-points): 19 s on 16 vCPUs (AMD EPYC).", "r²SCAN single point, 2 runs (4 atoms): 5 s (108 k-points) and 7 s (450 k-points) on 4 vCPUs (AMD EPYC).", "r²SCAN single point with band energies, 3 runs (4 atoms, 243 k-points): from 6 s (bands at 6 k-points) to 14 s (bands at 154 k-points) on 4 vCPUs (AMD EPYC), summing to 28 s.", "r²SCAN+SOC single point with band energies (4 atoms, 196 k-points, with a search for the band edges over many further k-points): 8 s on 16 vCPUs (AMD EPYC).", "Together these used 9.9 vCPU-minutes.", "Of these, the runs added for a study of the band edges with spin–orbit coupling (methods run: r²SCAN, r²SCAN+SOC) used 4.8 vCPU-minutes.", "A calculation may also rest on runs that weren't added for it."]}}